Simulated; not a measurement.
{"material": "amorphous Al₂O₃", "defect": "Sr in place of Al", "method": "These results are calculated by density functional theory, in the hybrid HSE06 unless a key names another functional. The film is modelled by 6 periodic cells, with no surface, which were chosen from 8 for a low energy and a wide gap. First the learned potential PET-MAD-S 1.6 quenched them from the melt at about 60 K/ps, with springs to keep hot anions from pairing. r²SCAN then aged each by keeping whichever of over 100 local disturbances lowered it, and r²SCAN+rVV10 relaxed it to zero stress. Plain r²SCAN then relaxed its atoms once more. Each site is a random Al atom of a cell. The film only relaxes about the defect, and isn't melted or annealed with it, so an impurity that was there during growth may be bonded otherwise. Our plane-wave PAW DFT code relaxed each charge at fixed volume and spin, first in r²SCAN (500 eV) from distorted starts and from the neighbouring charges' structures, and then in HSE06 (450 eV) from the best of those, at the k-point (¼, ¼, ¼), with Γ too for the band edges. Spin–orbit coupling and zero-point motion are left out. Charged cells have Kumagai and Oba's correction, and vertical levels that of Gake et al., both in our own code, with the film's dielectric constants from perturbation theory in r²SCAN, at Γ in one to three of its cells.", "known_error": "In our tests, mostly on vacancies, H and main-group guests in oxides and nitrides, a site's thermodynamic level in HSE06 moved by 0.05 eV in VASP at the same structures (root mean square), by 0.2 in a cell four times as large, and by 0.2 with 60% more starts, which moved a mean of six sites by 0.1. Most hardly moved, and a few by 1 eV or more. Those starts moved HSE06's vertical levels by 0.4 eV, and formation energies in both HSE06 and r²SCAN by 0.2, apart from two sites in Si₃N₄. Where we compared them, HSE06's gaps of such cells lay from about 1.5 eV under measured ones (SiO₂ and AlN) to about 1 over (Nb₂O₅), so whether a level near an edge is in a real film's gap isn't settled.", "check_against_measurements": "In HSE06, eleven vertical levels in amorphous oxides were 0.9 eV from measured absorption, photoemission and detrapping energies (root mean square), which misses our bar of 0.6, though an absorption also has the attraction that these leave out. The error in a change was 1.2 eV, against 2.1 for predicting none. HSE06's thermodynamic levels in two silicate glasses failed against redox potentials in melts: under 80% of pairs were in order, and changes were worse than predicting none. A melt compensates each charge and these cells don't, and the errors follow the defect's charge, by about 1 eV for each unit.", "definitions": "A level is the Fermi level at which two relaxed charges are equal in energy, whatever barrier lies between them. A vertical level keeps the atoms of its first charge, and has no attraction between electron and hole. Each method's edges are its own highest filled and lowest empty levels of the same cell with nothing added. They can be tail states, and they and the film's own traps can lie on the miscoordinated atoms that a fast quench leaves. U is the level at which a charge gains an electron less that at which it loses one. It is given only at sites where every carrier is on or beside the defect, and the spin on the Sr changes in both steps with no bond between anions made or broken, so its mean needn't be the difference of the mean levels. A carrier counts as spread if under about half of it lies in a sphere of 15 atoms' volume. So small a cell can't hold a shallow, hydrogen-like state. A state with no unpaired electron is spin-restricted. Each method has its own state of each charge, which is the lowest that it found, except that one with a spread carrier has to be 0.7 eV lower to count, and one with a carrier trapped elsewhere 0.5 eV. Charges that weren't tried can be lower, as the film itself can trap further carriers. A bond is any contact within 0.45 Å of the covalent radii's sum that no third atom bridges at over 80°. Formation energies have the Fermi level at the method's own valence edge, and exchange atoms with fcc Sr and fcc Al. They leave out what the glass itself gained, where undoing the defect shows a gain. If the Sr held all the change, its formal valence would be the charge plus 3. An atom's spin or share is that in its Voronoi cell.", "charges_tried": ["0", "−1"], "site": "2 of 6", "place_angstrom": [9.51, 4.34, 10.03], "bonds_of_the_Al_that_was_there_in_r2scan": "O at 1.84, O at 1.84, O at 1.86, O at 1.88, O at 1.88 Å", "the_host_cells_atoms_by_number_of_bonds_in_r2scan": {"Al": {"4": 15, "5": 23, "6": 6}, "O": {"3": 53, "4": 13}}, "structure_before_relaxing_made_from_the_r2scan_host": {"lattice_angstrom": [[10.613, 0.201, -0.081], [0.205, 10.437, 0.081], [-0.082, 0.079, 10.507]], "positions_angstrom": {"Al1": [0.09, 1.56, 0.84], "Al2": [10.36, 4.73, 2.03], "Al3": [6.08, 9.12, 5.41], "Al4": [9.08, 7.19, 0.72], "Al5": [10.92, 10.19, 6.19], "Al6": [1.1, 4.56, 4.69], "Al7": [6.62, 8.23, 0.24], "Al8": [9.06, 8.56, 5.36], "Al9": [1.17, 6.33, 0.69], "Al10": [4.14, 3.89, 6.07], "Al11": [7.08, 5.2, 1.77], "Al12": [8.58, 2.74, 2.85], "Al13": [2.58, 0.48, 10.49], "Al14": [2.22, 7.5, 3.26], "Al15": [2.23, 0.08, 2.8], "Al16": [2.49, 2.92, 2.47], "Al17": [5.13, 1.25, 6.06], "Al18": [7.21, 7.86, 8.08], "Al19": [0.53, 5.56, 7.91], "Al20": [8.42, 10.6, 7.16], "Al21": [1.73, 3.21, 9.79], "Al22": [7.7, 0.56, 4.2], "Al23": [4.94, 3.39, 0.65], "Al24": [4.23, 6.46, 1.15], "Al25": [4.42, 6.78, 4.52], "Al26": [8.57, 10.39, 1.24], "Al27": [3.4, 0.84, 7.99], "Al28": [3.11, 9.39, 5.75], "Al29": [7.22, 7.48, 3.51], "Al30": [3.38, 5.25, 9.05], "Al31": [4.31, 8.61, 8.99], "Al32": [5.32, 0.55, 1.58], "Al33": [9.28, 2.84, 5.79], "Al34": [1.35, 7.0, 5.89], "Al35": [0.6, 8.96, 0.97], "Al36": [8.89, 1.88, 8.99], "Al37": [0.77, 8.59, 8.83], "Al38": [8.07, 4.79, 7.88], "Al39": [5.87, 0.5, 9.29], "Al40": [1.98, 2.05, 5.36], "Al41": [5.67, 2.74, 3.42], "Al42": [5.21, 6.2, 7.2], "Al43": [8.29, 5.3, 4.63], "O44": [8.32, 8.74, 7.01], "O45": [2.55, 9.13, 3.89], "O46": [5.61, 7.96, 4.1], "O47": [4.9, 7.86, 0.37], "O48": [7.68, 9.16, 4.2], "O49": [2.32, 1.61, 3.64], "O50": [1.3, 4.11, 2.92], "O51": [4.42, 4.56, 7.69], "O52": [2.65, 3.84, 5.13], "O53": [8.09, 3.51, 9.12], "O54": [4.93, 5.49, 5.53], "O55": [3.56, 0.18, 1.6], "O56": [6.92, 5.65, 3.52], "O57": [7.93, 7.68, 9.81], "O58": [6.89, 6.04, 7.9], "O59": [4.64, 10.19, 5.4], "O60": [0.76, 0.08, 1.77], "O61": [8.58, 7.0, 4.72], "O62": [9.1, 1.82, 7.19], "O63": [3.36, 1.94, 6.51], "O64": [9.35, 4.43, 3.54], "O65": [6.83, 9.94, 0.89], "O66": [7.57, 0.63, 8.7], "O67": [8.4, 4.39, 6.17], "O68": [5.33, 2.82, 5.15], "O69": [6.1, 9.01, 8.99], "O70": [10.71, 7.76, 10.08], "O71": [4.14, 6.87, 8.51], "O72": [3.13, 7.54, 5.64], "O73": [3.75, 6.57, 2.88], "O74": [10.49, 2.8, 9.6], "O75": [10.85, 8.54, 5.49], "O76": [1.85, 2.16, 0.93], "O77": [9.48, 8.92, 1.32], "O78": [8.15, 2.31, 4.53], "O79": [1.4, 6.33, 4.22], "O80": [1.78, 4.55, 8.55], "O81": [2.77, 6.14, 10.64], "O82": [0.5, 5.4, 6.19], "O83": [0.35, 2.83, 5.37], "O84": [1.73, 7.82, 1.67], "O85": [5.88, 7.9, 6.69], "O86": [1.59, 0.27, 5.76], "O87": [7.36, 7.29, 1.71], "O88": [10.36, 6.49, 1.81], "O89": [0.6, 4.6, 0.35], "O90": [8.48, 0.91, 2.59], "O91": [5.16, 1.19, 7.84], "O92": [9.6, 5.42, 8.55], "O93": [9.32, 0.88, 0.03], "O94": [9.36, 10.47, 5.44], "O95": [4.26, 3.12, 2.33], "O96": [1.21, 7.22, 7.77], "O97": [6.96, 3.41, 2.33], "O98": [9.81, 3.02, 1.61], "O99": [6.74, 0.37, 5.86], "O100": [2.28, 1.61, 9.1], "O101": [5.49, 5.13, 0.93], "O102": [5.94, 1.0, 3.18], "O103": [5.6, 1.76, 0.26], "O104": [8.56, 5.19, 0.74], "O105": [3.3, 9.5, 7.62], "O106": [3.5, 3.78, 10.14], "O107": [4.25, 10.33, 9.73], "O108": [1.6, 9.6, 10.1], "O109": [10.49, 9.99, 7.86], "Sr110": [9.51, 4.34, 10.03]}}, "gap_in_hse06_ev": 5.55, "gap_in_r2scan_ev": 4.45, "levels": [{"charges": "0/−1", "above_valence_edge_in_hse06_ev": 0.92, "below_conduction_edge_in_hse06_ev": 4.63, "above_valence_edge_in_r2scan_ev": 0.11, "notes_on_hse06": ["Here a carrier lies mainly on the film's atoms beyond the defect's first neighbours at charge 0, in a trap that the film has anyway or that the defect made."]}], "states_in_hse06": [{"charge": "0", "unpaired_electrons": 1, "carriers": "some trapped elsewhere in the film", "lowest_of_the_charges_tried_at_fermi_levels": "below 0.92 eV", "formation_energy_in_r2scan_ev": 5.69, "bonds_of_the_added_Sr": "O at 2.22, O at 2.27, O at 2.29, O at 2.31, O at 2.38, O at 2.56 Å", "atoms_with_most_spin": [{"atom": "O88", "spin": 0.76, "from_the_added_atom_angstrom": 3.5, "bonds": "Al at 1.84, Al at 1.90 Å"}, {"atom": "O104", "spin": 0.2, "from_the_added_atom_angstrom": 2.2, "bonds": "Al at 1.73, Al at 1.90, Sr at 2.22, Al at 2.26 Å"}], "unpaired_electrons_tried_in_either_method": [1], "starts": {"HSE06": 3, "r²SCAN": 9}, "largest_force_ev_per_angstrom": 0.032, "relaxed_positions_of_atoms_that_moved_over_0.15_angstrom": {"Al2": [10.37, 4.77, 2.2], "Al4": [8.83, 7.34, 0.97], "Al9": [1.3, 6.39, 0.55], "Al11": [6.9, 5.09, 2.02], "Al38": [7.97, 4.77, 7.67], "O50": [1.26, 4.07, 3.07], "O53": [7.9, 3.36, 8.68], "O56": [6.81, 5.75, 3.62], "O57": [7.86, 7.57, 9.91], "O62": [9.24, 1.7, 7.11], "O65": [6.81, 10.09, 0.71], "O67": [8.31, 4.32, 6.03], "O74": [10.62, 2.7, 9.54], "O77": [9.47, 9.03, 1.2], "O80": [1.62, 4.64, 8.72], "O84": [1.47, 7.7, 1.77], "O87": [7.23, 7.71, 1.82], "O88": [9.97, 6.63, 2.24], "O89": [0.66, 4.83, 0.74], "O92": [9.41, 5.69, 8.12], "O93": [9.23, 1.05, 0.03], "O97": [6.93, 3.37, 2.47], "O104": [8.42, 5.52, 1.33], "O108": [1.72, 9.46, 10.1], "Sr110": [9.23, 4.54, 10.1]}}, {"charge": "−1", "unpaired_electrons": 0, "lowest_of_the_charges_tried_at_fermi_levels": "above 0.92 eV", "formation_energy_in_r2scan_ev": 5.8, "correction_included_in_hse06_ev": 0.06, "bonds_of_the_added_Sr": "O at 2.21, O at 2.30, O at 2.30, O at 2.38, O at 2.41, O at 2.60, O at 2.80 Å", "unpaired_electrons_tried_in_either_method": [0], "starts": {"HSE06": 2, "r²SCAN": 6}, "largest_force_ev_per_angstrom": 0.013, "relaxed_positions_of_atoms_that_moved_over_0.15_angstrom": {"Al2": [10.53, 4.64, 2.1], "Al4": [8.79, 7.19, 0.96], "Al11": [6.77, 5.04, 2.01], "Al23": [4.78, 3.4, 0.65], "Al37": [0.92, 8.6, 8.77], "Al38": [8.02, 4.81, 7.65], "Al41": [5.57, 2.61, 3.45], "O50": [1.35, 4.02, 3.05], "O53": [7.97, 3.41, 8.68], "O56": [6.81, 5.75, 3.6], "O62": [9.23, 1.72, 7.1], "O65": [6.8, 10.09, 0.7], "O67": [8.36, 4.37, 5.99], "O70": [10.89, 7.75, 9.97], "O74": [10.58, 2.65, 9.55], "O80": [1.64, 4.65, 8.6], "O87": [7.27, 7.79, 1.83], "O88": [10.26, 6.33, 1.58], "O89": [0.98, 4.48, 0.57], "O92": [9.44, 5.74, 8.11], "O97": [6.89, 3.34, 2.49], "O101": [5.29, 5.09, 1.06], "O104": [8.02, 5.53, 1.04], "Sr110": [9.3, 4.62, 10.11]}}]}